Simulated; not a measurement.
{"formula": "Ca2NiCu", "space_group": "R3m", "property": "electric field gradients and quadrupole couplings", "method": {"name": "r²SCAN+rVV10", "program": "our DFT code", "known_error": "In our tests on 74 crystals, 83 quadrupole couplings of various elements lay typically 10% from the measured ones, and within 25% four times in five, though small ones can be far off."}, "notes": ["The gradients are for atoms at rest. Vzz is the tensor's principal value of largest size. A coupling is the size of eQVzz/h, for the isotope's tabulated quadrupole moment Q (Stone, IAEA, INDC(NDS)-0833, 2021). A site's number counts its element's sites in the structure's order.", "The gradient at Ni is less sure than the known error says. In our repeats of gradients over 0.3 × 10²¹ V/m² that passed our other checks, our DFT code's and VASP's sizes differed by over a quarter at 17 of 48 sites of Ni and 12 of 44 of Ir, against 4% of all others."], "caution": "Some of these results are doubtful; see the notes after them.", "structure": {"cell": {"a": 4.039, "c": 21.45}, "sites": [["Ca", "3a", 0, 0, 0], ["Ca", "3a", 0, 0, 0.1721], ["Ni", "3a", 0, 0, 0.419], ["Cu", "3a", 0, 0, 0.753]], "relaxed_in": "r²SCAN+rVV10", "starting_structure": "a calculated one from the Alexandria database"}, "values": {"sites": {"Ca1": {"Vzz_1e21_V_per_m2": -0.42, "asymmetry": 0.0, "isotope": "43Ca", "quadrupole_coupling_size_MHz": 0.416, "highest_NQR_line_MHz": 0.089}, "Ca2": {"Vzz_1e21_V_per_m2": -0.48, "asymmetry": 0.0, "isotope": "43Ca", "quadrupole_coupling_size_MHz": 0.476, "highest_NQR_line_MHz": 0.102}, "Ni": {"Vzz_1e21_V_per_m2": 1.82, "asymmetry": 0.0, "isotope": "61Ni", "quadrupole_coupling_size_MHz": 7.11, "highest_NQR_line_MHz": 3.56}, "Cu": {"Vzz_1e21_V_per_m2": 3.56, "asymmetry": 0.0, "Vzz_axis": "along c", "isotope": "63Cu", "quadrupole_coupling_size_MHz": 18.9, "highest_NQR_line_MHz": 9.46}}}, "ground_state": {"method": "r²SCAN+rVV10", "program": "our DFT code", "energy_above_hull_meV_per_atom": 29, "magnetic_order": "none"}, "notes_on_the_results": {"notes": ["By Löwdin's projections, Cu's d orbitals hold 9.75 electrons, and dxy + dx²−y² − (dxz + dyz)/2 − dz² is −0.03, with z along the axis of Vzz. These counts move charge from anions to cations, so they compare only between sites with like neighbours, and to about 0.03 electron. A positive imbalance makes Vzz more positive, but uneven p orbitals, which aren't counted, often outweigh it.", "At Ca1, Ca2 and Ni, a coarser mesh of k-points may change the gradient by up to a quarter, or by 0.04 × 10²¹ V/m² where it is small."]}, "run_times": {"this_property": ["Our DFT code, r²SCAN+rVV10 single point with electric field gradients, 2 runs (4 atoms): 14 s (4,000 k-points) and 23 s (10,976 k-points) on 16 vCPUs (AMD EPYC).", "Our DFT code, r²SCAN+rVV10 single point (4 atoms, 2,646 k-points): 85 s on 4 vCPUs (Intel Xeon).", "Together these used 16 vCPU-minutes."]}}